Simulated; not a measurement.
{"material": "amorphous La₄₉Zr₂₅Al₁₅Hf₁₁ oxynitride with 6% N", "family": "amorphous high-κ oxides", "design": {"base": "La", "second": "Hf", "second_percent": 11, "third": "Al", "third_percent": 15, "fourth": "Zr", "fourth_percent": 25, "nitrogen": 6}, "nominal_atomic_percent": {"Al": 5.7, "Hf": 4.18, "La": 18.62, "N": 3.72, "O": 58.27, "Zr": 9.5}, "method": "One cell of this glass, which learned potentials quenched from the melt and DFT then relaxed. One cell's values scatter about the glass's. Springs kept the hot anions from pairing. So fast a quench leaves more disorder than a real glass has, and the composition may really crystallise or unmix. VASP then calculated the cells in r²SCAN+rVV10 at one k-point, without spin. A cell counts as relaxed if no force is over 0.15 eV/Å. A learned potential proposes how the ions follow a strain or a field, and directions in which it slides are pinned. That can leave one cell's modulus a fifth too high. The moduli are Voigt's averages, an upper bound. Neighbours are counted within 1.32 times the cation's usual distance to its three nearest anions, and their means are over the cations. The mean bond length averages each kind of bond's median. The formation energy is from the elements' crystals and molecules, whose runs had their own cutoff and k-meshes, with no correction. The electrons' responses are plain r²SCAN's. The spectrum is of independent electrons on a finer mesh, with the empty bands raised by HSE06's shift. Tauc's line is fitted where α is 30,000 to 200,000 per cm, and no gap is given where it ends well below the cells' lowest transitions. The index is at 633 nm, from ε∞ in a finite field, with that spectrum's dispersion.", "check_against_measurements": {"summary": "Against measurements on dense films and bulk glasses of oxides and oxynitrides, this method's mean error, and its root-mean-square error in a change, were: density 1% low and 5% (45 cases); Young's modulus 18% low and 21% (29 cases); index 1% high and 3% (34 cases); dielectric constant κ 3% low and 37% (76 cases); Tauc gap 13% low and 23% (31 cases, and 1 with no value). Over amorphous materials of all sorts, they were 1% high and 2% for 50 bond lengths, and 1% high and 13% for 53 coordination numbers. No formation energy or thermal conductivity was compared.", "properties": {"density": {"bar": "met", "least_change_taken_as_resolved": "12%"}, "Young's modulus": {"bar": "missed, with an error in a change of 21% (23% among films), against a bar of 11% and 64% for predicting no change", "least_change_taken_as_resolved": "26%"}, "refractive index": {"bar": "missed, with an error in a change of 4.1% among films, against a bar of 3.5% and 19% for predicting no change", "least_change_taken_as_resolved": "7%"}, "dielectric constant κ": {"bar": "missed, with an error in a change of 37% (45% among films), against a bar of 15% and 90% for predicting no change", "least_change_taken_as_resolved": "57%"}, "Tauc gap": {"bar": "missed, with an error in a change of 23%, against a bar of 9% and 39% for predicting no change", "least_change_taken_as_resolved": "26%"}, "mean bond length": {"bar": "missed, with an error in a change of 2.7% among films, against a bar of 2% and 22% for predicting no change", "least_change_taken_as_resolved": "4%"}, "mean coordination number": {"bar": "missed, with an error in a change of 13% (15% among films), against a bar of 10% and 69% for predicting no change", "least_change_taken_as_resolved": "17%"}}}, "known_limit": "In the comparison with measurements, five of nine films with much La or Zr had a calculated κ of 1.6 to 1.8 times the measured one, though two of LaLuO₃ had a third too little. So a rise in κ that comes from adding either may not be real.", "atoms_in_the_cell": {"Al": 6, "Hf": 5, "La": 18, "N": 4, "O": 58, "Zr": 9}, "density_g_per_cm3": 5.903, "youngs_modulus_gpa": 75.287, "mean_coordination": 5.763, "mean_bond_length_angstrom": 2.252, "formation_energy_ev_per_atom": -3.49, "static_dielectric_constant": 19.78, "refractive_index": 2.048, "tauc_gap_ev": 4.59, "bulk_modulus_gpa": 75.863, "shear_modulus_gpa": 28.206, "electronic_dielectric_constant": 4.052, "hse06_gap_between_levels_at_gamma_ev": 4.463, "failures": [], "structure_from_the_learned_potential": {"cubic_cell_side_angstrom": 11.483, "positions_angstrom": {"Al": [[7.935, 10.812, 0.815], [0.059, 7.373, 6.55], [7.809, 4.59, 3.559], [3.641, 11.023, 6.399], [0.345, 7.087, 9.639], [0.454, 0.986, 1.659]], "Hf": [[2.819, 0.763, 3.816], [5.428, 6.903, 3.556], [9.481, 5.901, 0.537], [5.322, 8.544, 8.423], [6.033, 7.052, 0.241]], "La": [[6.937, 5.372, 6.538], [7.122, 4.139, 9.953], [1.528, 1.997, 7.285], [8.895, 7.994, 3.993], [3.16, 1.608, 0.074], [10.802, 3.472, 3.974], [10.419, 0.536, 9.928], [5.099, 10.148, 2.57], [1.925, 9.967, 9.866], [8.377, 1.99, 6.734], [8.575, 8.201, 9.516], [10.684, 9.242, 0.962], [3.341, 5.125, 9.428], [10.928, 10.59, 6.634], [1.579, 8.977, 3.897], [2.079, 6.296, 1.195], [6.801, 10.195, 5.884], [5.99, 0.214, 10.004]], "N": [[1.491, 1.971, 2.878], [9.361, 4.007, 10.988], [4.942, 5.448, 11.256], [7.82, 6.463, 10.879]], "O": [[3.888, 9.344, 6.926], [0.299, 5.372, 9.121], [10.393, 1.006, 5.301], [8.609, 4.136, 7.892], [6.87, 1.905, 8.519], [10.996, 2.191, 0.653], [10.214, 6.242, 6.673], [1.062, 8.119, 1.938], [3.751, 8.157, 4.276], [2.788, 10.571, 2.767], [11.159, 2.739, 8.892], [6.16, 10.348, 8.106], [10.404, 7.299, 10.676], [3.534, 3.447, 1.512], [6.825, 3.125, 0.61], [6.358, 3.549, 3.325], [9.024, 4.554, 2.253], [4.593, 1.131, 2.769], [0.019, 3.572, 6.238], [5.862, 8.502, 10.282], [4.791, 11.359, 5.079], [7.368, 6.157, 4.325], [3.799, 11.09, 10.408], [3.066, 3.537, 7.78], [3.563, 2.541, 4.765], [6.225, 10.986, 0.792], [11.18, 9.918, 10.34], [1.873, 7.33, 10.473], [4.957, 7.978, 1.765], [7.387, 0.783, 4.654], [0.06, 5.328, 0.562], [8.559, 10.253, 2.364], [2.07, 11.281, 5.53], [8.568, 0.836, 0.111], [2.011, 3.51, 10.698], [8.647, 3.898, 4.985], [9.32, 1.936, 2.837], [11.114, 11.165, 2.599], [0.851, 0.016, 8.368], [4.722, 2.377, 9.941], [1.648, 6.902, 5.956], [6.845, 7.739, 7.483], [6.081, 2.828, 6.131], [5.546, 4.585, 8.264], [4.029, 5.456, 2.903], [0.19, 8.114, 8.161], [1.175, 4.911, 3.288], [3.798, 0.866, 7.509], [9.556, 7.401, 1.948], [4.929, 6.104, 5.457], [8.972, 10.087, 5.133], [8.538, 9.669, 11.132], [11.117, 8.543, 5.289], [9.289, 0.008, 7.925], [1.218, 0.242, 0.224], [6.505, 8.67, 4.101], [6.527, 5.938, 2.003], [3.951, 7.063, 8.137]], "Zr": [[5.368, 4.294, 1.456], [5.693, 1.921, 4.34], [9.369, 0.161, 3.726], [10.565, 4.525, 7.685], [3.529, 7.323, 6.152], [4.912, 2.598, 7.882], [2.751, 3.797, 3.323], [0.022, 3.753, 10.767], [8.839, 2.698, 0.983]]}}, "structure_relaxed_by_dft": {"cubic_cell_side_angstrom": 11.467, "positions_angstrom": {"Al": [[7.934, 10.815, 0.823], [0.025, 7.336, 6.511], [7.8, 4.589, 3.554], [3.637, 10.992, 6.383], [0.339, 7.092, 9.602], [0.449, 0.985, 1.667]], "Hf": [[2.802, 0.765, 3.823], [5.421, 6.903, 3.557], [9.471, 5.906, 0.531], [5.361, 8.497, 8.403], [6.031, 7.057, 0.236]], "La": [[6.962, 5.369, 6.533], [7.098, 4.127, 9.939], [1.507, 1.975, 7.256], [8.874, 7.99, 3.983], [3.163, 1.616, 0.104], [10.792, 3.483, 3.968], [10.387, 0.497, 9.933], [5.069, 10.135, 2.555], [1.947, 9.968, 9.87], [8.375, 1.97, 6.738], [8.616, 8.22, 9.466], [10.687, 9.234, 0.963], [3.337, 5.114, 9.396], [10.9, 10.535, 6.654], [1.579, 8.953, 3.878], [2.095, 6.268, 1.164], [6.772, 10.189, 5.871], [6.007, 0.191, 9.994]], "N": [[1.466, 1.989, 2.896], [9.345, 4.012, 10.967], [4.925, 5.46, 11.237], [7.811, 6.462, 10.842]], "O": [[3.936, 9.325, 6.914], [0.294, 5.372, 9.1], [10.386, 0.981, 5.32], [8.587, 4.124, 7.888], [6.867, 1.896, 8.522], [10.979, 2.181, 0.645], [10.165, 6.207, 6.634], [1.091, 8.105, 1.905], [3.741, 8.161, 4.27], [2.767, 10.576, 2.748], [11.128, 2.721, 8.875], [6.178, 10.313, 8.097], [10.401, 7.28, 10.668], [3.5, 3.493, 1.508], [6.811, 3.129, 0.623], [6.349, 3.559, 3.325], [9.021, 4.556, 2.255], [4.558, 1.168, 2.749], [0.003, 3.548, 6.224], [5.836, 8.515, 10.275], [4.765, 11.357, 5.045], [7.363, 6.158, 4.309], [3.809, 11.087, 10.44], [3.046, 3.504, 7.774], [3.538, 2.529, 4.785], [6.225, 10.983, 0.813], [11.176, 9.856, 10.306], [1.878, 7.34, 10.417], [4.938, 7.97, 1.765], [7.381, 0.779, 4.619], [0.068, 5.318, 0.556], [8.569, 10.231, 2.356], [2.058, 11.225, 5.531], [8.539, 0.86, 0.114], [2.009, 3.52, 10.692], [8.624, 3.892, 4.984], [9.335, 1.926, 2.832], [11.11, 11.136, 2.607], [0.846, 0.009, 8.364], [4.721, 2.373, 9.936], [1.633, 6.892, 5.956], [6.921, 7.7, 7.5], [6.074, 2.783, 6.131], [5.521, 4.572, 8.234], [4.028, 5.454, 2.924], [0.113, 8.097, 8.117], [1.164, 4.916, 3.3], [3.798, 0.841, 7.504], [9.551, 7.404, 1.944], [4.948, 6.128, 5.466], [8.947, 10.066, 5.153], [8.544, 9.741, 11.062], [11.088, 8.516, 5.256], [9.265, 11.438, 7.938], [1.208, 0.233, 0.229], [6.481, 8.679, 4.084], [6.518, 5.943, 1.993], [3.952, 7.063, 8.129]], "Zr": [[5.352, 4.299, 1.461], [5.686, 1.923, 4.331], [9.364, 0.155, 3.739], [10.546, 4.508, 7.68], [3.519, 7.319, 6.144], [4.9, 2.582, 7.875], [2.739, 3.798, 3.343], [0.018, 3.736, 10.748], [8.824, 2.711, 0.991]]}}, "run_times": ["melt and quench on the learned potential PET-MAD-S 1.6 (with VASP's single points, to correct its pressure), 6 runs (100 atoms): 9,451 to 19,685 s each on 4 vCPUs (AMD EPYC).", "r²SCAN+rVV10 relaxation in VASP, 6 runs (100 atoms): 390 to 3,432 s each on 16 vCPUs (AMD EPYC, Intel Xeon).", "r²SCAN response to a field in VASP, 4 runs (100 atoms): 1,860 to 4,027 s each on 16 vCPUs (AMD EPYC, Intel Xeon).", "r²SCAN+rVV10 force constants in VASP, 4 runs (100 atoms): 1,189 to 1,345 s each on 16 vCPUs (AMD EPYC, Intel Xeon).", "r²SCAN+rVV10 elastic constants in VASP, 6 runs (100 atoms): 1,426 to 3,637 s each on 16 vCPUs (AMD EPYC, Intel Xeon).", "HSE06 levels in VASP, 4 runs (100 atoms): 374 to 564 s each on 16 vCPUs (AMD EPYC, Intel Xeon).", "r²SCAN optical spectrum in VASP, 4 runs (100 atoms): 918 to 1,509 s each on 16 vCPUs (AMD EPYC, Intel Xeon)."]}